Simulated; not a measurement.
{"formula": "Ag2Ga2TeSe3", "space_group": "C2", "property": "point defect", "of": {"defect": "Se vacancy", "site": ["Se", "4c", 0.251, 0.2306, 0.286]}, "method": {"name": "r²SCAN+rVV10 supercell at one k-point, searched from several starting structures in PBEsol, corrected for its size, and set against HSE06's band edges", "program": "VASP 6.6.1, with our DFT code for the band edges and the permittivity, and pydefect 0.10.1 for the correction", "known_error": "Seven anion vacancies' levels were 0.6 eV from measured ones on average; formation energies were 0.5 eV off for Schottky and Frenkel pairs, nearly all in halides, and a like calculation of neutral oxygen vacancies was 0.8 eV off."}, "notes": ["Charges from +2 to −2 were calculated, in a supercell of 48 atoms whose images lie 11.1 Å apart. There, at one mean-value k-point, away from Γ, VASP relaxed 14 defect structures with PBEsol, and then, with r²SCAN+rVV10, the best at each charge that the defect held. A relaxation stops, often at its first step in the second functional, once it is predicted to gain under 4 meV more in the first or 8 meV in the second, and that gain is counted. One that runs out of steps may have up to 50 meV left. The size correction (after Kumagai and Oba) uses a static permittivity of 10.8 to 11.1 by axis. Of two sites it is on the one that is lowest at a charge of +2, by 0.07 eV in PBEsol. Its other charges were started only there, and on another site its levels may differ.", "The remaining notes are on the crystal's structure and ground state.", "r²SCAN+rVV10 puts Cu's and Ag's filled d levels too high, so such a compound's gap is typically 0.6 to 1.1 eV too narrow, and can close."], "caution": "Some of these results are doubtful; see the notes after them.", "values": {"host_band_gap_eV": 1.37, "stable_charges": [2, 0, -1], "transition_levels": [{"charges": "+2/0", "above_valence_band_eV": 0.19, "below_conduction_band_eV": 1.17}, {"charges": "0/-1", "above_valence_band_eV": 1.05, "below_conduction_band_eV": 0.32}], "formation_energy_with_fermi_level_at_valence_band_top_eV": {"+2": 1.16, "+1": 2.15, "0": 1.55, "-1": 2.6, "-2": 4.0}, "formation_energy_with_fermi_level_in_mid_gap_eV": 1.55, "growth_for_these_energies": {"favours_the_defect": "most", "chemical_potentials_from_elements_at_0_K_eV": {"Se": -0.68}, "in_equilibrium_with": ["the phases into which the crystal would decompose, in its place", "elemental Ag", "solid Ga₂Se₃ from the Materials Project", "solid AgGaTe₂ from the Materials Project"]}, "opposite_growth": {"chemical_potentials_from_elements_at_0_K_eV": {"Se": -0.4}, "in_equilibrium_with": ["the phases into which the crystal would decompose, in its place", "elemental Te", "solid AgGaSe₂ from the Materials Project"], "adds_to_formation_energy_eV": 0.27}, "unpaired_electrons": {"+2": 0, "0": 0, "-1": 1}, "capture_of_a_carrier": {"charge_before": -1, "captures": "hole", "zero_phonon_line_eV": 1.05, "relaxation_energy_eV": 0.16, "mean_phonon_energy_meV": 18, "huang_rhys_factor": 8.8, "classical_barrier_to_nonradiative_capture_eV": 1.24, "emission_peak_if_radiative_eV": 0.89, "emission_width_at_300_K_eV": 0.22}}, "structure": {"cell": {"a": 12.629, "b": 6.01, "c": 6.144, "beta": 117.71}, "sites": [["Ag", "4c", 0.1343, 0, 0.8754], ["Ga", "4c", 0.1276, 0.4748, 0.3867], ["Te", "2a", 0, 0.7146, 0], ["Se", "2b", 0, 0.2561, 0.5], ["Se", "4c", 0.251, 0.2306, 0.286]], "relaxed_in": "r²SCAN+rVV10", "starting_structure": "a calculated one from the Materials Project"}, "ground_state": {"method": "r²SCAN+rVV10", "program": "our DFT code", "energy_above_hull_meV_per_atom": 12, "magnetic_order": "none"}, "notes_on_the_results": {"notes": ["Aligned by the mean electrostatic potential, HSE06's valence-band top lies 0.32 eV below r²SCAN+rVV10's, and its conduction-band bottom 0.25 eV above r²SCAN+rVV10's, whose gap is 0.79 eV with the supercell's settings. These values leave out spin–orbit coupling, which narrows the ground state's gap by 0.07 eV. Unless it is said below, a deep level stays put while those edges move, so its depth changes by that edge's shift.", "The level (+2/0) takes more than one electron at once (negative U), and there the charge +1 lies 0.79 eV higher.", "At a charge of +2, one Ga atom nearby moves 1.0 Å away from the site, and then has 2 Se at 2.34 to 2.37 Å and 1 Te at 2.55 Å, while one other Ga atom moves 0.9 Å away from the site. At a charge of 0, one Ag atom nearby moves 1.4 Å towards the site, and then has 1 Ag at 2.68 Å, 1 Te at 2.81 Å, 2 Ga at 2.82 to 2.85 Å and 1 Se at 2.99 Å, while one other Ag atom moves 1.3 Å towards the site. At a charge of −1, with one unpaired electron and 52% of the atoms' spin on two Ga, one Te and one Se, one Ag atom nearby moves 1.3 Å towards the site, and then has 1 Ag at 2.68 Å, 2 Ga at 2.78 Å, 1 Te at 2.81 Å and 1 Se at 3.01 Å, while one other Ag atom moves 1.3 Å towards the site.", "These energies put the crystal 12 meV per atom above its competing phases of other formulas, which is within the functional's error, so it is taken as level with them, which narrows the chemical potentials' range or fixes them.", "At a charge of −1 the defect can capture a hole from the valence-band top, which frees 1.05 eV. The atoms then move, by 3.3 amu^½ Å in mass-weighted distance, and give 0.16 eV to phonons, so the emission peaks at 0.89 eV. Of that relaxation, 0.04 eV is the correction for the cell's size, mostly for the ions' polarisation beyond it. The motion and its forces are only those within the cell. By the forces that set off that motion, the phonons' mean energy is 18 meV, and so the Huang–Rhys factor is 8.8. That makes the band 0.13 eV wide at half its height in the cold, and 0.22 eV at 300 K. The two states' parabolas cross 1.2 eV up, which is the classical barrier to capture without light. Any error in HSE06's gap passes into these energies. Stiff modes rule the phonons' mean energy, so the Huang–Rhys factor is a lower bound. In our tests in GaN, this method's emission peaks were 0.15 to 0.9 eV too low.", "That near the valence-band top, and at so high a charge, (+2/0) may not lie in the gap at all, given the error of the correction for the cell's size.", "The level (+2/0) lies inside r²SCAN's own valence band, and would leave the gap if it moved with that edge to HSE06's. Only the nearest neighbours are listed, so longer bonds may be left out."]}, "run_times": {"this_property": ["Our DFT code, r²SCAN single point, 2 runs (8 atoms): 11 s (48 k-points) and 19 s (200 k-points) on 4 vCPUs.", "Our DFT code, r²SCAN single point with band energies, 3 runs (8 atoms): from 8 s (120 k-points, bands at 5 k-points) to 81 s (120 k-points, bands at 194 k-points) on 4 vCPUs, summing to 1.7 min.", "Our DFT code, HSE06 single point with band energies (8 atoms, 75 k-points, bands at 2 k-points): 1.7 min on 16 vCPUs (AMD EPYC).", "Our DFT code, r²SCAN DFPT Γ-point phonons, permittivity and Born charges with their ground state (8 atoms, 120 k-points, 7×7×7 k-mesh for the density and further k-points of its own for the field's response): 2.9 min on 16 vCPUs (AMD EPYC).", "pydefect, finite-size charge corrections, 20 runs: 2 to 3 s each on 4 vCPUs, summing to 52 s.", "Its runs, timed or not, include those on the perfect crystal, and any on an element, but not those behind its hull of competing phases."]}}